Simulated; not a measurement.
{"formula": "Tl3Sr2USe6", "space_group": "C2/m", "property": "band gap", "method": {"name": "HSE06, without phonons or spin–orbit coupling", "program": "dft", "known_error": "We have no test on such magnets, and in our tests on four magnetic dioxides of actinides HSE06 missed the measured gap by 0.3 eV on average."}, "notes": ["Whether the gap is direct is judged in the zone of the magnetic cell, which is twice as large as the crystal's primitive cell and folds its bands.", "Spin–orbit coupling, which is left out, splits a partly filled f shell, and may change this gap markedly.", "The remaining notes are on the crystal's structure and ground state.", "A partly filled 5f shell has several states in r²SCAN, and a calculation can end in one that is up to 0.1 eV per atom above the lowest, with another gap and another ranking of the magnetic orders.", "The ground state's moments on uranium are the spins alone, without the orbital moments that spin–orbit coupling brings. The real moments on uranium, and their order, may be quite different, or they may vanish.", "r²SCAN puts the filled 5f levels of uranium too high and the empty ones too low, so the real gap may be much wider than r²SCAN's.", "r²SCAN+rVV10 can choose the wrong magnetic order, or give one to a crystal that really has none."], "values": {"band_gap_eV": 1.73, "gap_type": "indirect", "least_direct_gap_eV": 1.85, "band_gap_with_spin_orbit_eV": null}, "structure": {"cell": {"a": 7.541, "b": 12.972, "c": 7.931, "beta": 108.09}, "sites": [["Tl", "2a", 0, 0, 0], ["Tl", "4g", 0, 0.3299, 0], ["Sr", "4h", 0, 0.1656, 0.5], ["U", "2d", 0, 0.5, 0.5], ["Se", "4i", 0.2734, 0, 0.721], ["Se", "8j", 0.2205, 0.35, 0.7107]], "relaxed_in": "r²SCAN+rVV10", "starting_structure": "a calculated one from the Alexandria database"}, "ground_state": {"method": "r²SCAN+rVV10", "program": "dft", "energy_above_hull_meV_per_atom": 0, "band_gap_eV": 1.22, "band_gap_with_spin_orbit_eV": 1.14, "magnetic_order": "antiferromagnetic"}, "notes_on_the_results": {"notes": ["HSE06 with spin–orbit coupling isn't set up here for magnets. The change that the coupling makes in r²SCAN+rVV10 would leave a gap of 1.65 eV, but what it does to this partly filled shell there needn't hold in HSE06."]}, "run_times": {"this_property": ["HSE06 single point with band energies, 2 runs (24 atoms, 12 k-points, bands at 8 k-points, spin-polarised): 19 to 20 min each on 32 vCPUs.", "PBEsol+U single point, 2 runs (24 atoms, 4 k-points, spin-polarised): 27 to 83 s each on 4 vCPUs.", "PBEsol+U search for the lowest filling of the orbitals (24 atoms, 4 k-points, spin-polarised, light settings): 45 s on 4 vCPUs (AMD EPYC).", "Together these used 21 vCPU-hours."]}}